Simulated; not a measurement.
{"formula": "Pd3AuGa", "space_group": "P-1", "property": "orbital make-up of the electronic states", "method": {"name": "r²SCAN, with Löwdin's projections of the states", "program": "our DFT code", "known_error": "In our tests on 61 crystals, our DFT code and VASP agreed within 0.05 eV on a centre and 1 point on a share nine times in ten, but another choice of orbitals often changes a share by 10 to 60% of itself, and typically moves a centre by 0.1 eV, or by 0.3 for an early metal's d and 0.7 for a metal's p."}, "notes": ["Our DFT code projects the states on free atoms' orbitals, made orthogonal by Löwdin's method, and our own script averages over energy, so counts and shares are approximate.", "A shell's centre is the mean energy of the middle 80% of its filled states, over all its element's atoms, and its marks are the means around their 10% and 90% points. Its count includes its share of the bonds, so a formally empty shell has one too.", "Energies are from the Fermi level, and states are counted down to −12 eV, or −17 for Ga 4s and Ga 4p. A shell may have gaps between its marks, so its centre is a mean and needn't be a level. Weight in a distant band can pull a mark far out, and the centre too.", "Densities of states are of both spins, and are converged to about 5%, except beside narrow peaks and in dips. Those at the Fermi level are averaged over about 0.1 eV, so beside a steep edge they take in its tail.", "The rest of the states lies in shells that aren't named, such as most elements' outer s, or in no orbital, as between the atoms. Most metals' empty p shells aren't projected on, so their neighbours' counts and shares take in part of that weight.", "These states are calculated without spin–orbit coupling, which would split Au 5d."], "structure": {"cell": {"a": 4.793, "b": 4.814, "c": 7.308, "alpha": 78.23, "beta": 76.24, "gamma": 71.66}, "sites": [["Pd", "2i", 0.0288, 0.272, 0.3852], ["Pd", "2i", 0.1939, 0.1952, 0.9936], ["Pd", "2i", 0.4639, 0.2282, 0.6017], ["Au", "2i", 0.4148, 0.679, 0.8186], ["Ga", "2i", 0.103, 0.7824, 0.2499]], "relaxed_in": "r²SCAN", "starting_structure": "a calculated one from the Alexandria database"}, "values": {"filled_shells": {"Pd 4d": {"electrons_per_atom": 9.4, "centre_eV": -2.67, "lower_mark_eV": -5.0, "upper_mark_eV": -1.0}, "Au 5d": {"electrons_per_atom": 9.7, "centre_eV": -4.34, "lower_mark_eV": -5.6, "upper_mark_eV": -1.9}, "Ga 4s": {"electrons_per_atom": 1.2, "centre_eV": -7.13, "lower_mark_eV": -8.7, "upper_mark_eV": -1.9}, "Ga 4p": {"electrons_per_atom": 2.1, "centre_eV": -3.94, "lower_mark_eV": -6.1, "upper_mark_eV": -0.8}}, "states_at_the_fermi_level_per_eV_per_atom": 0.39, "mean_states_per_eV_per_atom_in_ranges_from_the_fermi_level": {"−1.5 to 0 eV": 1.0, "−0.3 to 0 eV": 0.42, "0 to 0.3 eV": 0.35, "0 to 1.5 eV": 0.32}, "shares_at_the_fermi_level_percent": {"Pd 4d": 51, "Ga 4p": 19, "Au 5d": 7, "Ga 4s": 6, "the rest": 18}, "states_at_the_fermi_level_per_eV_per_atom_of_its_element": {"Pd 4d": 0.33, "Au 5d": 0.13, "Ga 4s": 0.11, "Ga 4p": 0.37}}, "ground_state": {"method": "r²SCAN", "program": "our DFT code", "energy_above_hull_meV_per_atom": 43, "magnetic_order": "none"}, "notes_on_the_results": {"notes": ["Within 1.5 eV of the Fermi level the density of states, per eV and atom and averaged over about 0.1 eV, is highest (1.68) at −1.40 eV. Within 1.5 eV of the Fermi level it is lowest (0.27) at the upper end of that range."]}, "run_times": {"this_property": ["Our DFT code, r²SCAN single point with density of states (10 atoms, 320 k-points, 2,250-point k-mesh for the density of states): 65 s on 16 vCPUs (AMD EPYC)."]}}